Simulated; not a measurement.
{"formula": "Ac3Al2TiO9", "space_group": "C2/m", "property": "effective masses", "method": {"name": "r²SCAN+U without spin–orbit coupling or phonons, as the bare bands' conductivity masses, averaged over each edge's carriers at 300 K", "program": "The DFT code and BoltzTraP2 26.3.1"}, "notes": ["A carrier's mass is the harmonic mean over directions.", "The distance to the next band is the least at one k-point, among the states within 0.1 eV of the edge.", "The moments are held in their order, which a real crystal may have lost at 300 K. Another order, even of nearly the same energy, can halve or double a heavy mass.", "These masses can depend strongly on the U, and with the same U two codes differed by a quarter in one of our tests. Real carriers in such a crystal may hop as small polarons, which are left out.", "The remaining notes are on the crystal's structure and ground state.", "r²SCAN+U can choose the wrong magnetic order, or give one to a crystal that really has none.", "A U can give moments to a compound with one d electron that really has none, as it does the metal SrVO₃, and VO₂, whose ions really pair.", "With a U, an order of the d orbitals can distort a crystal far more than it really does."], "caution": "Some of these results are doubtful; see the notes after them.", "structure": {"cell": {"a": 9.633, "b": 5.485, "c": 6.82, "beta": 90.22}, "sites": [["Al", "4i", 0.3326, 0, 0.1621], ["Ac", "2a", 0, 0, 0], ["Ac", "4i", 0.3343, 0, 0.6701], ["Ti", "2c", 0, 0, 0.5], ["O", "2b", 0, 0.5, 0], ["O", "4e", 0.25, 0.25, 0], ["O", "4i", 0.1735, 0, 0.325], ["O", "8j", 0.0857, 0.2553, 0.6761]], "relaxed_in": "r²SCAN+U (U = 1.4 eV on Ti)", "starting_structure": "a calculated one from the Alexandria database"}, "values": {"electron_mass_mₑ": 1.9, "electron_masses_by_direction_mₑ": {"along b": 1.2, "at 21° from [101]": 1.5, "along [10−1]": 15}, "electron_density_of_states_mass_mₑ": 2.1, "effective_density_of_conduction_states_at_300_K_per_cm3": 7.6e+19, "distance_to_the_next_conduction_band_of_its_spin_eV": 0.09, "hole_mass_mₑ": 15, "hole_masses_by_direction_mₑ": {"at 15° from [10−1]": 9.2, "at 20° from the normal to the ab plane": 22, "along b": 23}, "hole_density_of_states_mass_mₑ": 7.4, "effective_density_of_valence_states_at_300_K_per_cm3": 5e+20, "distance_to_the_next_valence_band_of_its_spin_eV": 2.81}, "ground_state": {"method": "r²SCAN+U", "program": "dft", "energy_above_hull_meV_per_atom": 7, "magnetic_order": "antiferromagnetic"}, "notes_on_the_results": {"notes": ["The magnetic cell is twice as large as the crystal's primitive cell. That folds the bands, so the next band can be the same one, brought from another wavevector.", "The remaining notes are on the crystal's structure and ground state.", "The crystal's structure is within 0.1 Å of space group P-3m1.", "The crystal's relaxation began in space group P-3m1 with 15 atoms in the primitive cell, and didn't keep that symmetry."], "on_the_method": {"known_error": "We have no test on magnets or on bands as narrow as its holes', whose masses depend strongly on the functional and the U, and whose real carriers often hop as small polarons."}}, "run_times": {"this_property": ["r²SCAN+U single point with band energies, 5 runs (30 atoms, 120 k-points, spin-polarised): from 70 s (bands at 40 k-points) to 6.7 min (bands at 320 k-points) on 16 vCPUs (Intel Xeon), summing to 21 min.", "BoltzTraP2, band interpolation and Boltzmann transport (30 atoms, 10 bands, 452 irreducible k-points): 4 s on 4 vCPUs (AMD EPYC).", "Together these used 5.7 vCPU-hours."]}}